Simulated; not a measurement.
{"formula": "Sr3Ir2C", "space_group": "C2/c", "property": "surface energy and work function", "of": {"face": "(1 0 1)", "termination": "Sr, with Ir at 0.26 Å beneath it as cut"}, "method": {"name": "r²SCAN on a slab", "program": "dft", "known_error": "In our r²SCAN tests, work functions were 0.2 eV too low on average and up to 0.7 (37 faces of 16 crystals), and five elements' mean surface energies within 21% of measurement; compounds' are untested."}, "notes": ["The surface stress is rough: in our test on one face of a metal, it went from 0.8 to 1.9 N/m with the mesh and the thickness.", "The cut breaks 17.6 Sr–Ir (3.06 to 3.56 Å) and 3.5 Sr–C (2.84 Å) bonds per nm², besides 3.5 Sr–C (3.55 Å) contacts, for the two new faces together.", "The slab is bare and stoichiometric. A learned potential (PET-OMat) chose its cut and starting positions, from which r²SCAN relaxed it. A reconstruction may have been missed, and no other thickness was tried.", "The values leave out spin–orbit coupling."], "caution": "Some of these results are doubtful; see the notes after them.", "values": {"surface_energy_J_per_m2": 0.72, "work_function_eV": 2.72, "tensile_surface_stress_averaged_over_directions_N_per_m": 1.4, "outer_atoms_move_out_from_slab_middle_A": {"Sr": 0.29}}, "structure": {"cell": {"a": 9.406, "b": 8.826, "c": 7.206, "beta": 100.48}, "sites": [["Sr", "4e", 0, 0.1071, 0.25], ["Sr", "8f", 0.1728, 0.4292, 0.9889], ["Ir", "8f", 0.1608, 0.2296, 0.6273], ["C", "4e", 0, 0.7816, 0.25]], "relaxed_in": "r²SCAN", "starting_structure": "a calculated one from the Alexandria database", "slab": {"atoms": 48, "thickness_A": 10.4, "surface_cell": {"a": 8.83, "b": 12.85, "gamma": 90.0}}}, "ground_state": {"method": "r²SCAN", "program": "dft", "energy_above_hull_meV_per_atom": 26, "magnetic_order": "none"}, "notes_on_the_results": {"notes": ["Relaxing moves Sr atoms by up to 1.0 Å, so the values are of a face that has rearranged, and may no longer end as it was cut.", "Another cut of this face gives 0.75 J/m²."]}, "run_times": {"this_property": ["The learned potential PET-OMat, first guess at the structure, which DFT may not use (12 atoms): 8 s on 4 vCPUs (AMD EPYC).", "The learned potential PET-OMat, screening and relaxations of candidate slabs, 3 runs (at most 112 atoms): from 2.0 min (1 face) to 8.5 min (15 faces) on 16 vCPUs, summing to 13 min.", "r²SCAN relaxation in a fixed cell, 6 runs (cell with vacuum): from 2.1 min (48 atoms, 15 k-points, 7 steps) to 7.4 min (60 atoms, 12 k-points, 9 steps) on 16 vCPUs (Intel Xeon), summing to 23 min.", "r²SCAN single point, 9 runs: from 45 s (12 atoms, 810 k-points) to 5.2 min (60 atoms, 30 k-points, cell with vacuum) on 16 vCPUs, summing to 19 min.", "Together these used 15 vCPU-hours.", "These runs were for 6 cuts of its faces together."]}}